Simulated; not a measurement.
{"formula": "Zr2Fe5SiB2", "space_group": "Pm", "property": "orbital make-up of the electronic states", "method": {"name": "r²SCAN, with Löwdin's projections of the states", "program": "our DFT code", "known_error": "In our tests on 61 crystals, our DFT code and VASP agreed within 0.05 eV on a centre and 1 point on a share nine times in ten, but another choice of orbitals often changes a share by 10 to 60% of itself, and typically moves a centre by 0.1 eV, or by 0.3 for an early metal's d and 0.7 for a metal's p."}, "notes": ["Our DFT code projects the states on free atoms' orbitals, made orthogonal by Löwdin's method, and our own script averages over energy, so counts and shares are approximate.", "A shell's centre is the mean energy of the middle 80% of its filled states, over all its element's atoms, and its marks are the means around their 10% and 90% points. Its count includes its share of the bonds, so a formally empty shell has one too.", "Energies are from the Fermi level, and states are counted down to −12 eV, or −17 for Zr 4d, Si 3p and B 2p. A shell may have gaps between its marks, so its centre is a mean and needn't be a level. Weight in a distant band can pull a mark far out, and the centre too.", "Densities of states are of both spins, and are converged to about 5%, except beside narrow peaks and in dips. Those at the Fermi level are averaged over about 0.1 eV, so beside a steep edge they take in its tail.", "The rest of the states lies in shells that aren't named, such as most elements' outer s, or in no orbital, as between the atoms. Most metals' empty p shells aren't projected on, so their neighbours' counts and shares take in part of that weight.", "The remaining notes are on the crystal's structure and ground state.", "r²SCAN puts the magnetic metals Cr, Fe and Co too low in energy beside many of their compounds, so one that has been made can seem unstable, most of all where that element is among its competing phases.", "r²SCAN can give a metal moments that are too large, or that the real one lacks, and can choose the wrong order."], "caution": "The crystal's structure or ground state is in some doubt; see the notes after the results.", "values": {"filled_shells": {"Zr 4d": {"electrons_per_atom": 3.1, "centre_eV": -2.77, "lower_mark_eV": -6.4, "upper_mark_eV": -0.8}, "Fe 3d": {"electrons_per_atom": 6.9, "centre_eV": -2.09, "lower_mark_eV": -4.3, "upper_mark_eV": -0.5}, "Si 3p": {"electrons_per_atom": 3.0, "centre_eV": -4.01, "lower_mark_eV": -6.7, "upper_mark_eV": -1.6}, "B 2p": {"electrons_per_atom": 2.7, "centre_eV": -3.82, "lower_mark_eV": -6.1, "upper_mark_eV": -1.5}}, "states_at_the_fermi_level_per_eV_per_atom": 0.39, "mean_states_per_eV_per_atom_in_ranges_from_the_fermi_level": {"−1.5 to 0 eV": 1.07, "−0.3 to 0 eV": 0.6, "0 to 0.3 eV": 0.37, "0 to 1.5 eV": 0.55}, "shares_at_the_fermi_level_percent": {"Fe 3d": 76, "Zr 4d": 10, "B 2p": 4, "Si 3p": 1, "the rest": 9}, "states_at_the_fermi_level_per_eV_per_atom_of_its_element": {"Zr 4d": 0.19, "Fe 3d": 0.59, "Si 3p": 0.052, "B 2p": 0.075}}, "structure": {"cell": {"a": 8.59, "b": 3.05, "c": 8.78, "beta": 90.23}, "sites": [["Zr", "1a", 0, 0, 0], ["Zr", "1a", 0.1293, 0, 0.5106], ["Zr", "1a", 0.4912, 0, 0.163], ["Zr", "1a", 0.6291, 0, 0.6592], ["Fe", "1b", 0.0203, 0.5, 0.2617], ["Fe", "1b", 0.0907, 0.5, 0.7665], ["Fe", "1b", 0.2516, 0.5, 0.0497], ["Fe", "1b", 0.3056, 0.5, 0.3343], ["Fe", "1b", 0.3735, 0.5, 0.6194], ["Fe", "1b", 0.5347, 0.5, 0.9057], ["Fe", "1b", 0.5877, 0.5, 0.4021], ["Fe", "1b", 0.7573, 0.5, 0.1262], ["Fe", "1b", 0.8092, 0.5, 0.8373], ["Fe", "1b", 0.8718, 0.5, 0.5538], ["Si", "1a", 0.31, 0, 0.8328], ["Si", "1a", 0.8036, 0, 0.3483], ["B", "1a", 0.1944, 0, 0.211], ["B", "1a", 0.4249, 0, 0.4567], ["B", "1a", 0.6987, 0, 0.9612], ["B", "1a", 0.9274, 0, 0.7131]], "relaxed_in": "r²SCAN", "starting_structure": "a calculated one from the Alexandria database"}, "ground_state": {"method": "r²SCAN", "program": "our DFT code", "energy_above_hull_meV_per_atom": 229, "magnetic_order": "ferrimagnetic", "kind_of_order_is_decided_in_this_method": false}, "notes_on_the_results": {"notes": ["Within 1.5 eV of the Fermi level the density of states, per eV and atom and averaged over about 0.1 eV, is highest (1.38) at −1.35 eV. Within 1.5 eV of the Fermi level it is lowest (0.34) at +0.15 eV.", "The remaining notes are on the crystal's structure and ground state.", "The crystal's relaxation began in space group P4/mbm with 20 atoms in the primitive cell, and didn't keep that symmetry.", "The magnetic order is undecided, since the lowest states are too close to rank with confidence."]}, "run_times": {"this_property": ["Our DFT code, r²SCAN single point with density of states (20 atoms, 192 k-points, 1,344-point k-mesh for the density of states, spin-polarised): 14 min on 16 vCPUs (Intel Xeon)."]}}